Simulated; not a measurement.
{"material": "AlN with B on 4.17% of the cation sites, as a (0001) film at -1% biaxial strain", "wanted": "its permittivity, stiffness and piezoelectric constants", "series": ["AlN with 2 B on cation sites, in a cell of 48 formula units, as a film: the strain changes", "AlN with n B on cation sites, in a cell of 48 formula units, as a film at -1% strain: the number n changes"], "method": "Plane-wave PAW DFT in our DFT code, at 0 K, in a neutral periodic cell of 48 formula units, Al46B2N48, with a smooth cutoff centred at 570 eV (510 in HSE06). Structures were searched with the learned potential PET-MAD, and relaxed on the forces of r²SCAN+rVV10. The cations are in one fixed quasi-random arrangement. The film is a bulk cell with no surfaces, whose plane is held at this strain from the same composition's stress-free wurtzite phase (positive is tensile). Its height is free. Values in r²SCAN, PBEsol and LDA are each relaxed again in that functional, on its own lattice. Gaps are between the last filled and the first empty level on four k-points that include Γ, after a search for lower electronic states, and HSE06's are on the r²SCAN+rVV10 structures. Optical permittivities and Born charges are by perturbation theory, on k-points that our DFT code refines. The ions' harmonic response, the stiffness and the Berry phases are by finite differences on the k-point (¼, ¼, ¼).", "definitions": "Permittivities are relative and at fixed strain, stiffnesses are at fixed field, and piezoelectric constants are the proper ones. All are those of one domain, with no part from moving walls, hopping defects or a change of phase. Axis 3 is c, from a cation to the anion that it bonds along c, and the tensors are averaged about it. d33f = e33/C33 and e31f = e31 − e33·C13/C33 are a clamped film's, kt² = e33²/(e33² + ε₀·ε33·C33), and the sound speed is the longitudinal one at open circuit. Stiffnesses are the slopes of the stress in the strained state, and C13 is that of σ3. The effective polar frequency is that at which one vibration with all the Born charges' strength would give the ions' part of the permittivity. The shifts are means along axis 3, for a field or a strain along it, and linearity is tested only there. Coordinations are Hoppe's effective ones.", "known_errors": ["Mean errors of r²SCAN+rVV10 against measurements at room temperature, with marks that were set beforehand: undoped wurtzites' stiffness, 5% on 15 values (mark 10%); undoped wurtzites' piezoelectric constants, 17% on 6 values (mark 20%); undoped wurtzites' static permittivity, 8% on 5 values (mark 15%); AlScN's stiffness, 5% on 14 values (mark 10%) and 8% on 6 changes with doping (mark 50%); AlScN's piezoelectric constants e, 10% on 11 values (mark 20%) and 22% on 2 changes with doping (mark 50%); AlScN's piezoelectric constants d, 13% on 7 values (mark 30%); d33 in wurtzite alloys other than AlScN, 57% on 4 values (mark 30%), which misses; their gain in d33, 37% on 6 changes with doping (mark 50%); AlN alloys' coupling, 36% on 7 values (mark 30%) and 65% on 2 changes with doping (mark 50%), which misses; AlN alloys' sound speed, 6% on 5 values (mark 7%) and 20% on 3 changes with doping (mark 50%); AlN alloys' static permittivity, 19% on 8 values (mark 20%); wurtzites' optical permittivity, 12% on 11 values (mark 10%) and 37% on 5 changes with doping (mark 50%), which misses.", "For AlN and its alloys alone, the sizes were off by these amounts: static permittivity −35 to +15% (9 values); constants e −13 to +24% (14 values); constants d −22 to +28% (9 values); coupling −4 to +94% (7 values); stiffness −16 to +14% (19 values); optical permittivity −6 to −3% (3 values).", "Most alloys' measured values are films' or resonators', and laboratories differ by up to about half, so that error may not all be the method's. Strained films, GaN's piezoelectric constants and hosts other than AlN, GaN and ZnO weren't checked against measurements.", "Against denser k-meshes, in three alloys, the semilocal permittivities, stiffnesses and e33 moved by 0.2% at most, and the shears' e by under 2%.", "In 8 polar cells VASP, along our DFT code's patterns of shifts, differed on average by 12.6% in the ions' part of ε33, 1.2% in e33 and 0.3% in C33.", "In 12 nitride alloys, the standard deviation between two or three quasi-random arrangements was 0 to 8% in e33, 1 to 12% in d33f and 0 to 5% in ε33."], "phases": {"wurtzite": {"static_permittivity_33": {"r²SCAN+rVV10": 9.17, "r²SCAN": 9.2, "PBEsol": 9.75, "LDA": 9.49}, "static_permittivity_11": {"r²SCAN+rVV10": 7.8, "r²SCAN": 7.82, "PBEsol": 8.27, "LDA": 8.07}, "optical_permittivity_33": {"r²SCAN+rVV10": 4.42, "r²SCAN": 4.4, "PBEsol": 4.8, "LDA": 4.7}, "optical_permittivity_11": {"r²SCAN+rVV10": 4.2, "r²SCAN": 4.19, "PBEsol": 4.55, "LDA": 4.46}, "e33_C_per_m2": {"r²SCAN+rVV10": 1.28, "r²SCAN": 1.23, "PBEsol": 1.36, "LDA": 1.43}, "e31_C_per_m2": {"r²SCAN+rVV10": -0.63, "r²SCAN": -0.61, "PBEsol": -0.68, "LDA": -0.7}, "e15_C_per_m2": {"r²SCAN+rVV10": -0.35, "r²SCAN": -0.33, "PBEsol": -0.39, "LDA": -0.41}, "d33f_pm_per_V": {"r²SCAN+rVV10": 3.03, "r²SCAN": 2.92, "PBEsol": 3.49, "LDA": 3.48}, "e31f_C_per_m2": {"r²SCAN+rVV10": -0.97, "r²SCAN": -0.93, "PBEsol": -1.06, "LDA": -1.11}, "thickness_coupling_kt2_percent": {"r²SCAN+rVV10": 4.6, "r²SCAN": 4.2, "PBEsol": 5.2, "LDA": 5.6}, "C33_GPa": {"r²SCAN+rVV10": 421, "r²SCAN": 420, "PBEsol": 391, "LDA": 410}, "C11_GPa": {"r²SCAN+rVV10": 436, "r²SCAN": 435, "PBEsol": 404, "LDA": 424}, "C12_GPa": {"r²SCAN+rVV10": 158, "r²SCAN": 155, "PBEsol": 153, "LDA": 161}, "C13_GPa": {"r²SCAN+rVV10": 111, "r²SCAN": 109, "PBEsol": 110, "LDA": 116}, "C44_GPa": {"r²SCAN+rVV10": 121, "r²SCAN": 122, "PBEsol": 110, "LDA": 114}, "sound_speed_along_c_km_per_s": {"r²SCAN+rVV10": 11.49, "r²SCAN": 11.47, "PBEsol": 11.15, "LDA": 11.3}, "gap_eV": {"r²SCAN+rVV10": 5.12, "r²SCAN": 5.13, "PBEsol": 4.34, "LDA": 4.64, "HSE06": 5.87}, "lattice_constants_A": {"r²SCAN+rVV10": [3.052, 4.967], "r²SCAN": [3.055, 4.973], "PBEsol": [3.06, 4.978], "LDA": [3.036, 4.94]}, "what_explains_them_in_r²SCAN+rVV10": {"c_over_a": 1.628, "mean_u": 0.3788, "least_and_most_buckling_of_a_column_A": [0.58, 0.72], "volume_per_cation_site_A3": 20.03, "density_g_per_cm3": 3.343, "by_element": {"Al": {"coordination": 4.0, "bond_A": 1.876, "bader_charge_e": 2.5, "born_charge_11_33_e": [2.53, 2.68], "shift_against_N_pm_per_MV_per_cm": 0.2, "shift_against_N_pm_per_percent_of_strain": 0.87}, "B": {"coordination": 4.0, "bond_A": 1.657, "bader_charge_e": 2.2, "born_charge_11_33_e": [2.37, 2.35], "shift_against_N_pm_per_MV_per_cm": 0.21, "shift_against_N_pm_per_percent_of_strain": -0.28}, "N": {"coordination": 3.9, "bond_A": 1.86, "bader_charge_e": -2.49, "born_charge_11_33_e": [-2.52, -2.67]}}, "mean_stress_in_the_plane_GPa": -5.2, "effective_polar_frequency_11_33_per_cm": [693, 637], "ions'_part_of_the_permittivity_33": {"linear": 4.75, "between fields of ±1 MV/cm": 4.75}, "with_the_ions_clamped": {"e33_C_per_m2": -0.49, "C33_GPa": 506}, "ions'_part_of_e33_C_per_m2": {"linear": 1.77, "between strains of ±0.5%": 1.77}}}}, "changes": {"from": "AlN with B on 4.17% of the cation sites, as a (0001) film at 0% biaxial strain", "the wurtzite phase's static permittivity along c": {"r²SCAN+rVV10": -0.15, "r²SCAN": -0.15, "PBEsol": -0.19, "LDA": -0.18, "methods_agree_on_the_sign": "yes"}, "the wurtzite phase's e33, in C/m²": {"r²SCAN+rVV10": -0.19, "r²SCAN": -0.19, "PBEsol": -0.2, "LDA": -0.19, "methods_agree_on_the_sign": "yes"}, "the wurtzite phase's d33 with its plane clamped, in pm/V": {"r²SCAN+rVV10": -0.71, "r²SCAN": -0.71, "PBEsol": -0.81, "LDA": -0.79, "methods_agree_on_the_sign": "yes"}, "the wurtzite phase's thickness coupling kt², in %": {"r²SCAN+rVV10": -1.6, "r²SCAN": -1.7, "PBEsol": -1.9, "LDA": -1.9, "methods_agree_on_the_sign": "yes"}, "the wurtzite phase's C33, in GPa": {"r²SCAN+rVV10": 29, "r²SCAN": 28, "PBEsol": 29, "LDA": 31, "methods_agree_on_the_sign": "yes"}}, "r²SCAN+rVV10_structure_of_the_wurtzite_phase": {"cell_A": [[9.155, 0.0, 0.0], [0.0, 10.571, 0.0], [0.0, 0.0, 9.933]], "fractional_positions": {"Al": "0.0004 0.9986 0.0001; 0.1680 0.2482 0.0002; 0.9980 0.1661 0.2498; 0.1674 0.4147 0.2505; 0.0033 0.0007 0.5001; 0.1682 0.2438 0.5004; 0.9993 0.1665 0.7510; 0.1667 0.4157 0.7504; 0.0004 0.5003 0.0005; 0.1671 0.7517 0.9998; 0.9969 0.6665 0.2504; 0.1707 0.9183 0.2544; 0.0023 0.5005 0.5004; 0.1712 0.7537 0.5006; 0.9994 0.6676 0.7500; 0.1687 0.9180 0.7438; 0.3342 0.9990 0.9983; 0.4994 0.2499 0.0000; 0.3353 0.1616 0.2537; 0.5008 0.4210 0.2507; 0.4985 0.2452 0.5006; 0.3338 0.1642 0.7444; 0.5013 0.4171 0.7499; 0.3334 0.5000 0.0001; 0.5036 0.7495 0.0035; 0.3375 0.6657 0.2501; 0.5004 0.9150 0.2543; 0.3332 0.4988 0.5011; 0.4976 0.7528 0.4944; 0.3347 0.6670 0.7504; 0.4983 0.9163 0.7432; 0.6654 0.9993 0.9996; 0.8326 0.2514 0.0005; 0.6665 0.1677 0.2504; 0.8316 0.4229 0.2510; 0.6625 0.0013 0.5007; 0.8333 0.2515 0.5003; 0.6669 0.1667 0.7507; 0.8320 0.4185 0.7497; 0.6662 0.5045 0.0045; 0.8294 0.7478 0.0043; 0.8288 0.9127 0.2506; 0.6647 0.5026 0.4940; 0.8314 0.7492 0.4944; 0.6662 0.6671 0.7483; 0.8329 0.9153 0.7497", "B": "0.3339 0.0000 0.5017; 0.6657 0.6678 0.2526", "N": "0.9989 0.9962 0.1914; 0.1686 0.2466 0.1910; 0.9987 0.1666 0.4389; 0.1683 0.4125 0.4404; 0.9990 0.0000 0.6894; 0.1662 0.2490 0.6896; 0.9992 0.1663 0.9412; 0.1668 0.4157 0.9402; 0.0015 0.5000 0.1900; 0.1673 0.7514 0.1910; 0.0031 0.6692 0.4396; 0.1851 0.9262 0.4468; 0.0005 0.5004 0.6903; 0.1674 0.7497 0.6899; 0.9990 0.6680 0.9415; 0.1679 0.9178 0.9350; 0.3362 0.9969 0.1863; 0.4995 0.2521 0.1909; 0.3339 0.1469 0.4465; 0.4980 0.4134 0.4396; 0.3339 0.9997 0.6689; 0.5005 0.2501 0.6897; 0.3341 0.1649 0.9356; 0.5019 0.4175 0.9411; 0.3326 0.4998 0.1892; 0.5181 0.7426 0.1977; 0.3330 0.6651 0.4388; 0.4820 0.9261 0.4460; 0.3334 0.4998 0.6908; 0.5007 0.7490 0.6844; 0.3350 0.6677 0.9415; 0.4993 0.9153 0.9356; 0.6650 0.0002 0.1904; 0.8317 0.2541 0.1901; 0.6673 0.1671 0.4395; 0.8339 0.4190 0.4398; 0.6670 0.0002 0.6897; 0.8332 0.2511 0.6904; 0.6666 0.1664 0.9404; 0.8314 0.4187 0.9409; 0.6657 0.5198 0.1976; 0.8148 0.7403 0.1970; 0.6641 0.6694 0.4194; 0.8325 0.9175 0.4398; 0.6661 0.5017 0.6849; 0.8322 0.7492 0.6853; 0.6661 0.6671 0.9363; 0.8329 0.9146 0.9412"}}, "run_times": ["one phase's search with PET-MAD, and its r²SCAN+rVV10 relaxations in our DFT code (96 atoms): 122 s on 4 vCPUs (AMD EPYC).", "one phase's search with PET-MAD, and its r²SCAN+rVV10 relaxations in our DFT code (96 atoms): 98 s on 8 vCPUs (AMD EPYC).", "one phase's r²SCAN+rVV10 relaxations in our DFT code as a clamped film, with starts and steps from PET-MAD (96 atoms): 123 s on 4 vCPUs (AMD EPYC).", "r²SCAN+rVV10 relaxations and responses to fields and strains, for 1 phase, in our DFT code (96 atoms): 698 s on 8 vCPUs (AMD EPYC).", "the phases relaxed again in r²SCAN, in our DFT code, with steps from PET-MAD (96 atoms): 52 s on 4 vCPUs (AMD EPYC).", "r²SCAN relaxations and responses to fields and strains, for 1 phase, in our DFT code (96 atoms): 424 s on 8 vCPUs (AMD EPYC).", "the phases relaxed again in PBEsol, in our DFT code, with steps from PET-MAD (96 atoms): 52 s on 4 vCPUs (AMD EPYC).", "PBEsol relaxations and responses to fields and strains, for 1 phase, in our DFT code (96 atoms): 297 s on 8 vCPUs (AMD EPYC).", "the phases relaxed again in LDA, in our DFT code, with steps from PET-MAD (96 atoms): 53 s on 4 vCPUs (AMD EPYC).", "LDA relaxations and responses to fields and strains, for 1 phase, in our DFT code (96 atoms): 278 s on 8 vCPUs (AMD EPYC).", "HSE06 single points in our DFT code, with a search for lower electronic states (96 atoms): 11 s on one H200."]}